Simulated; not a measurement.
{"title": "Co-reactant's ligand exchange, on α-cristobalite SiO₂(101) with 4.9 single silanols per nm²: first ZrCp(NMe₂)₃ binds at O–H and loses NMe₂ as HNMe₂; and in this step N₂H₄ replaces the grafted group's NMe₂ with NHNH₂, releasing HNMe₂", "sort": "co-reactant's ligand exchange", "process": "Steps of this sort occur in a co-reactant's half-cycle of atomic layer deposition. These molecules and this surface are one of many combinations that were calculated for comparison, and need not be a working process.", "equation": "O–Zr(C₅H₅)(NMe₂)₂* + N₂H₄ → O–Zr(C₅H₅)(NMe₂)(NHNH₂)* + HNMe₂", "notation": "A star marks what is bound to the surface. The atoms before a grafted atom count the surface's hydrogens that its ligands have taken, and it may be bonded to more. Cp is cyclopentadienyl and NMe₂ is dimethylamido.", "surface": "α-cristobalite SiO₂(101) with 4.9 single silanols per nm², carrying the product of O–H* + ZrCp(NMe₂)₃ → O–Zr(C₅H₅)(NMe₂)₂* + HNMe₂. Its Zr atom is bonded to one O of the face's own", "molecules": ["ZrCp(NMe₂)₃, (cyclopentadienyl)tris(dimethylamido)zirconium", "N₂H₄, hydrazine", "HNMe₂, dimethylamine"], "series": [{"series": "on several surfaces: first ZrCp(NMe₂)₃ binds at X–H and loses NMe₂ as HNMe₂; and in this step N₂H₄ replaces the grafted group's NMe₂ with NHNH₂, releasing HNMe₂", "what_changes": "the surface", "here": "α-cristobalite SiO₂(101) with 4.9 single silanols per nm²"}, {"series": "on α-cristobalite SiO₂(101) with 4.9 single silanols per nm²: first M(C₅H₅)(NMe₂)₃ binds at O–H and loses NMe₂ as HNMe₂; and in this step N₂H₄ replaces the grafted group's NMe₂ with NHNH₂, releasing HNMe₂", "what_changes": "the central atom M", "here": "Zr"}, {"series": "on α-cristobalite SiO₂(101) with 4.9 single silanols per nm²: first a precursor of Zr binds at O–H and loses NMe₂ as HNMe₂; and in this step N₂H₄ replaces the grafted group's NMe₂ with NHNH₂, releasing HNMe₂", "what_changes": "the rest of the precursor", "here": "ZrCp(NMe₂)₃"}, {"series": "on α-cristobalite SiO₂(101) with 4.9 single silanols per nm²: first ZrCp(NMe₂)₃ binds at O–H and loses NMe₂ as HNMe₂; and in this step HY replaces the grafted group's NMe₂ with Y, releasing HNMe₂", "what_changes": "the molecule HY", "here": "N₂H₄"}], "method": {"slab": "The slab was cut from the bulk crystal, with two sheets of tetrahedra. Its lowest layers are held at the bulk's places, and their cut bonds are capped with H. Its top was annealed with the learned potential PET-MAD-S 1.6, and r²SCAN+rVV10 then chose among several forms. The cell has r²SCAN+rVV10's own lattice constants. For this record DFT relaxed all but the 40 held atoms of the slab's 140 (ZrSi₃₂C₉H₃₂N₂O₆₄), in a periodic cell of 12.86 by 12.86 Å at 99° (1.63 nm²) that is 27.5 Å high. Any DFT that went into making the slab beforehand, as for its lattice constants, was done in our DFT code, another plane-wave PAW code.", "dft": "Plane-wave PAW DFT in VASP 6.6.1, with a cutoff of 500 eV, the Γ point alone, Gaussian smearing of 0.01 eV and a dipole correction. Each gas is one molecule in a box, at the same cutoff. The PAW datasets are VASP's C_GW_new, H_GW, N_GW_new, O_GW_new, Si and Zr_sv_GW, whose projectors are applied in real space on slabs. Structures were converged on r²SCAN+rVV10's own forces, to 0.03 eV/Å unless a doubt says otherwise, by our optimiser, in which a learned potential only chooses the next point. Each energy is then a single point from a fresh start, with its total moment held at a whole number. Where a closed shell on a slab had orbitals that polarise easily, or a narrow gap, a start with opposed moments was tried too, and a triplet if that won, if the gap was narrow or, in r²SCAN+rVV10, if one atom had filled and empty levels close together. A molecule with a small gap was tried at other total moments. Other methods began from r²SCAN+rVV10's moments, and on a slab kept an open shell's total. The lowest state is given, and that search can miss a lower one. The values in HSE06-D3(BJ), rev-vdW-DF2 and RPBE are such single points on r²SCAN+rVV10's structures, and not those methods' own minima or saddles. RPBE has no dispersion term, so can put a state that dispersion binds, as it does a large adsorbed molecule, far too high. Short launches in RPBE start each run, seed its spins, and print the charges of r²SCAN+rVV10's orbitals, which they then hold still. Their energies and forces, of which VASP can warn, aren't used.", "search": "Paths were searched with the potential PET-MAD (PET-MAD-S 1.6, learned from r²SCAN without spin), with D3(BJ) added. From 6 choices of reacting atoms it relaxed 275 poses with the bonds half made, tried to climb from 35 of them to saddles, and drove the bonds from 20 other starts, and found 22 paths, repeats included. The choices were of these sorts: at the grafted Zr, with the molecule's hydrogen going straight to the NMe₂; at the grafted Zr, with the molecule's proton passed on by an OH bonded to one Si. A second learned potential made 183 further searches for saddles and relaxed 200 poses of the adsorbed gas. The path that is given began as the second potential's proposal. 6 of the lowest paths were then tried in DFT. The record gives one that runs downhill from the gas if there is one, and otherwise the lowest, preferring those without side reactions. Each saddle has a negative curvature in DFT, and was followed down on both sides. A lower path, or another reaction altogether, may exist. Any barrier between the gas and the path's start wasn't searched for in DFT.", "zero_point_terms": "They are harmonic, from the vibrations of 19 atoms at and around the reacting bonds, with all the others held. Each is for r²SCAN+rVV10's own states, and needn't suit a method whose value is between others. DFT's are from central differences of 0.03 Å, which soften the turning of an X–H, so that a free H₂'s or HF's reads up to about 200i cm⁻¹. "}, "known_errors": ["This sort of step missed our check against measurements. Against 4 measured apparent activation energies, of silanes with silica's OH and of water with Al–CH₃, with zero-point terms added, r²SCAN+rVV10 was off by 0.27 eV on average (31% of their mean size), and too low in 2. On the same structures the error was 0.26 eV (30%) in HSE06-D3(BJ), 0.28 eV (33%) in rev-vdW-DF2, 0.48 eV (56%) in RPBE. Of 5 differences over 0.3 eV between those cases, r²SCAN+rVV10 had the right sign in 3, and was off by 0.45 eV (55%) on average. One reference was measured in supercritical CO₂, and one is our slope through two measured rates. No barrier of a metal precursor, or on a nitride, was checked. As a rough test of energies, one molecule's ligand exchanges in r²SCAN+rVV10 released this share of a whole cycle's measured heat, which includes the film's condensation: 72% for Al₂O₃. These checks, and any counts of repeated searches, are from calculations in our DFT code, another code. On our DFT code's structures for 81 cases, VASP's barriers and energies differed from that code's by a mean 0.016 eV in r²SCAN+rVV10 (1.4% of their mean size), by 0.009 eV or less in HSE06-D3(BJ) and RPBE (under 1%), and by 0.031 eV in rev-vdW-DF2 (3%). In the 38 quickest of 64 cases that were repeated whole, r²SCAN+rVV10's values differed by a median 0.013 eV (1%). But three of those searches ended with another path or site, and had values up to fourfold, or 1.5 eV, apart.", "In 97 random steps of this kind, searched with one potential, a second search with twice the tries found a path more than 0.1 eV lower, or one with no barrier, in 16, where barriers averaged 0.9 eV. Three slower ones hadn't ended, and neither search can find a mechanism that wasn't among its routes.", "In our DFT code, a finer k-mesh moved barriers and reaction energies by under 0.01 eV on average (under 1%), and by 0.17 eV at most.", "Energies are electronic ones, extrapolated to no smearing, with no zero-point, thermal or entropy terms and no spin–orbit coupling. They hold for this slab and coverage, and the slab's size wasn't varied for this case."], "doubts": ["Some of these results are doubtful; see the notes after them."], "reacting_bonds": {"site_and_mechanism": "at the grafted Zr, with the molecule's proton passed on by an OH bonded to one Si", "bonds_to_form": ["Zr112–N141", "H143–O104", "H108–N133"], "bonds_to_break": ["N141–H143", "O104–H108"], "bonds_free_to_break_or_stay": ["Zr112–N133"]}, "outcome": "Three saddles were found on the path.", "values": [{"quantity": "barrier", "definition": "The energy of saddle 1 less that of the adsorbed complex. It's the path's largest rise from a minimum to a later saddle. The path itself starts 0.49 eV above the latter, and no barrier between those two was calculated.", "eV": {"r²SCAN+rVV10": 1.2, "HSE06-D3(BJ)": 1.21, "rev-vdW-DF2": 1.24, "RPBE": 1.27}, "agreement": "The slab's 3 methods with dispersion span 0.04 eV, or 3% of r²SCAN+rVV10's value.", "zero_point_term_to_add_eV": {"r²SCAN+rVV10": 0.0}}, {"quantity": "saddle's energy from the gas", "definition": "The energy of saddle 1 less that of the reactants apart. It's negative where the saddle lies below the gas's level.", "eV": {"r²SCAN+rVV10": 0.26, "HSE06-D3(BJ)": 0.33, "rev-vdW-DF2": 0.35, "RPBE": 0.93}, "agreement": "The slab's 3 methods with dispersion agree on the sign, and span 0.09 eV, or 35% of r²SCAN+rVV10's value. RPBE, without dispersion, has the same sign as r²SCAN+rVV10.", "zero_point_term_to_add_eV": {"r²SCAN+rVV10": 0.1}}, {"quantity": "reverse barrier", "definition": "The energy of saddle 1 less that of intermediate 4. It's the largest such rise on the way back from the path's end.", "eV": {"r²SCAN+rVV10": 0.72, "HSE06-D3(BJ)": 0.71, "rev-vdW-DF2": 0.69, "RPBE": 0.37}, "agreement": "The slab's 3 methods with dispersion span 0.03 eV, or 4% of r²SCAN+rVV10's value.", "zero_point_term_to_add_eV": {"r²SCAN+rVV10": -0.06}}, {"quantity": "adsorption energy", "definition": "The energy of the adsorbed complex less that of the reactants apart. It's negative where the gas binds, before it reacts. Only places near the reacting sites were searched.", "eV": {"r²SCAN+rVV10": -0.94, "HSE06-D3(BJ)": -0.88, "rev-vdW-DF2": -0.89, "RPBE": -0.34}, "agreement": "The slab's 3 methods with dispersion agree on the sign, and span 0.06 eV, or 6% of r²SCAN+rVV10's value. RPBE, without dispersion, has the same sign as r²SCAN+rVV10.", "zero_point_term_to_add_eV": {"r²SCAN+rVV10": 0.09}}, {"quantity": "reaction energy", "definition": "The energy of the products apart less that of the reactants apart. It's negative where the step releases energy. The surface after was relaxed from this path's end, and may not be in its lowest form.", "eV": {"r²SCAN+rVV10": 0.18, "HSE06-D3(BJ)": 0.12, "rev-vdW-DF2": 0.21, "RPBE": 0.03}, "agreement": "The slab's 3 methods with dispersion agree on the sign, and span 0.09 eV, or 50% of r²SCAN+rVV10's value.", "zero_point_term_to_add_eV": {"r²SCAN+rVV10": 0.02}}, {"quantity": "reaction energy to the lowest product found", "definition": "The same equation's energy, to the lowest product of a separate search over sites and conformers, which a learned potential proposed and DFT relaxed. No path to that product was calculated. This case's series take this value. Its route or site, before it relaxed: at the grafted Zr, with the molecule's hydrogen going straight to the NMe₂. In it N141 is bonded to H144, N142 and Zr112.", "eV": {"r²SCAN+rVV10": -0.45, "HSE06-D3(BJ)": -0.42, "rev-vdW-DF2": -0.43, "RPBE": -0.54}, "agreement": "The slab's 3 methods with dispersion agree on the sign, and span 0.03 eV, or 7% of r²SCAN+rVV10's value. RPBE, without dispersion, has the same sign as r²SCAN+rVV10."}, {"quantity": "reaction energy before anything leaves", "definition": "The energy of the path's end less that of the reactants apart.", "eV": {"r²SCAN+rVV10": -0.39, "HSE06-D3(BJ)": -0.31, "rev-vdW-DF2": -0.25, "RPBE": 0.59}, "agreement": "The slab's 3 methods with dispersion agree on the sign, and span 0.14 eV, or 36% of r²SCAN+rVV10's value. RPBE, without dispersion, has the opposite sign to r²SCAN+rVV10.", "zero_point_term_to_add_eV": {"r²SCAN+rVV10": 0.1}}, {"quantity": "desorption energy of what leaves", "definition": "The energy of the products apart less that of the path's end. It includes the surface's relaxation afterwards, and no barrier to it was searched for.", "eV": {"r²SCAN+rVV10": 0.58, "HSE06-D3(BJ)": 0.43, "rev-vdW-DF2": 0.46, "RPBE": -0.57}, "agreement": "The slab's 3 methods with dispersion agree on the sign, and span 0.15 eV, or 26% of r²SCAN+rVV10's value. RPBE, without dispersion, has the opposite sign to r²SCAN+rVV10.", "zero_point_term_to_add_eV": {"r²SCAN+rVV10": -0.08}}], "rate_constants": {"about": "log₁₀ of rates in s⁻¹ over one saddle at one site, by harmonic transition-state theory. Each takes its method's energies, and r²SCAN+rVV10's quantum vibrations of the atoms that the zero-point terms cover, with those under 50 cm⁻¹ raised to that. The spread is that of the methods with dispersion. It isn't the whole error, since tunnelling, other paths, anharmonic motion and the other atoms' entropy are left out. None is given where a barrier is too low for the theory, or from a molecule that the method binds by under 3kT. They haven't been checked against measurements, and aren't rates of growth or etching.", "tables": [{"of": "From the gas over saddle 1. It's for a free site and an ideal gas at 1 Torr, and holds while adsorbed molecules mostly desorb again. None is given where they would mostly fill the site.", "rates": [{"celsius": 100, "log10_per_second": {"r²SCAN+rVV10": null, "HSE06-D3(BJ)": -5.1, "rev-vdW-DF2": -5.3, "RPBE": -13.2}}, {"celsius": 200, "log10_per_second": {"r²SCAN+rVV10": -3.2, "HSE06-D3(BJ)": -3.9, "rev-vdW-DF2": -4.1, "RPBE": -10.3}, "spread_in_decades": 0.9}, {"celsius": 300, "log10_per_second": {"r²SCAN+rVV10": -2.5, "HSE06-D3(BJ)": -3.1, "rev-vdW-DF2": -3.3, "RPBE": -8.4}, "spread_in_decades": 0.8}, {"celsius": 400, "log10_per_second": {"r²SCAN+rVV10": -2.0, "HSE06-D3(BJ)": -2.6, "rev-vdW-DF2": -2.7, "RPBE": -7.0}, "spread_in_decades": 0.7}]}, {"of": "From the adsorbed complex over saddle 1. The molecule can desorb instead, so this doesn't rank gases by how readily they react.", "rates": [{"celsius": 100, "log10_per_second": {"r²SCAN+rVV10": -4.3, "HSE06-D3(BJ)": -4.4, "rev-vdW-DF2": -4.7, "RPBE": -5.1}, "spread_in_decades": 0.4}, {"celsius": 200, "log10_per_second": {"r²SCAN+rVV10": -0.8, "HSE06-D3(BJ)": -0.9, "rev-vdW-DF2": -1.2, "RPBE": -1.5}, "spread_in_decades": 0.4}, {"celsius": 300, "log10_per_second": {"r²SCAN+rVV10": 1.4, "HSE06-D3(BJ)": 1.3, "rev-vdW-DF2": 1.1, "RPBE": 0.8}, "spread_in_decades": 0.3}, {"celsius": 400, "log10_per_second": {"r²SCAN+rVV10": 2.9, "HSE06-D3(BJ)": 2.9, "rev-vdW-DF2": 2.7, "RPBE": 2.5}, "spread_in_decades": 0.2}]}, {"of": "Backwards from intermediate 4 over saddle 1. The molecule can desorb instead, so this doesn't rank gases by how readily they react.", "rates": [{"celsius": 100, "log10_per_second": {"r²SCAN+rVV10": 3.7, "HSE06-D3(BJ)": 3.9, "rev-vdW-DF2": 4.1, "RPBE": null}, "spread_in_decades": 0.4}, {"celsius": 200, "log10_per_second": {"r²SCAN+rVV10": 5.7, "HSE06-D3(BJ)": 5.8, "rev-vdW-DF2": 6.0, "RPBE": null}, "spread_in_decades": 0.3}, {"celsius": 300, "log10_per_second": {"r²SCAN+rVV10": 7.0, "HSE06-D3(BJ)": 7.1, "rev-vdW-DF2": 7.3, "RPBE": null}, "spread_in_decades": 0.3}, {"celsius": 400, "log10_per_second": {"r²SCAN+rVV10": 7.9, "HSE06-D3(BJ)": 8.0, "rev-vdW-DF2": 8.2, "RPBE": null}, "spread_in_decades": 0.3}]}]}, "notes": ["Where two minima follow each other on the path, the saddle between them wasn't located. They can differ in conformation or in bonding.", "HSE06-D3(BJ)'s exact exchange is on VASP's coarser grid (PRECFOCK = Fast). "], "states": {"about": "All of these are r²SCAN+rVV10's, unless a key names another method. An atom's number is its place in the cell, and a bonded neighbour is any atom within about 1.3 times the sum of the covalent radii, which at a saddle can be a mere contact. Energies count from the surface before the step, with any arriving gas far away. An imaginary wavenumber is from DFT's curvature along a direction that the optimiser's model gave, so its size is roughly a lower limit. Stiff vibrations are the harmonic ones above 1300 cm⁻¹, of the atoms around the reacting bonds alone. A slab's gap and edges are those of the whole thin slab at its k-points, surface states and underside included, so they aren't the material's own. Where a molecule has no bound empty level, its LUMO is a state of its box. The dipole is the whole cell's, and is positive where its positive end is on top. Bader's charges are from VASP's smooth valence density, in basins that critic2 found, and in tests lay up to 0.23 e from those of our DFT code (about 6% of Si's, and 10% of H's). Bader's charges are left out where their basins were doubtful, and on a slab with covalent bonds between like atoms, where their signs can mislead. Hirshfeld's are on another scale, and are usually several times smaller. ", "in_order": [{"state": "the surface before the step", "is": "a minimum", "lengths_Å": {"H108–N133": 4.74, "O104–H108": 0.97, "Zr112–N133": 2.13}, "bonded_neighbours_Å": {"O104": "H108 0.97, Si81 1.63", "H108": "O104 0.97", "Zr112": "O98 2.00, N124 2.02, N133 2.13, C116 2.51, C117 2.51, C113 2.53, C115 2.54, C114 2.55, C123 2.77", "N133": "C134 1.46, C132 1.46, Zr112 2.13"}, "bader_charges_e": {"O104": -1.49, "H108": 0.69, "Zr112": 2.34, "N133": -1.28}, "hirshfeld_charges_e": {"O104": -0.28, "H108": 0.15, "N133": -0.23}, "gap_eV": {"r²SCAN+rVV10": 4.05, "HSE06-D3(BJ)": 4.97}, "band_edges_from_the_vacuum_eV": {"r²SCAN+rVV10": {"highest_filled": -5.35, "lowest_empty": -1.3}, "HSE06-D3(BJ)": {"highest_filled": -5.95, "lowest_empty": -0.98}}, "dipole_e_Å": 0.49}, {"state": "the arriving gas", "is": "a molecule of N₂H₄", "lengths_Å": {"N141–H143": 1.02}, "stiff_vibrations_per_cm": [1328, 1666, 1680, 3418, 3430, 3524, 3530], "bonded_neighbours_Å": {"N141": "H144 1.01, H143 1.02, N142 1.43", "H143": "N141 1.02"}, "bader_charges_e": {"N141": -0.81, "H143": 0.4}, "hirshfeld_charges_e": {"N141": -0.2, "H143": 0.1}, "homo_lumo_gap_eV": {"r²SCAN+rVV10": 5.76, "HSE06-D3(BJ)": 6.31}}, {"state": "the adsorbed complex", "is": "a minimum off the path, the lowest that was found with the gas whole, which may lie at another site", "energy_eV": -0.94, "lengths_Å": {"N141–H143": 1.02, "N141–H111": 1.53, "H143–O105": 2.02}, "bonded_neighbours_Å": {"O105": "H109 1.02, Si82 1.60", "H111": "O107 1.05", "N141": "H144 1.01, H143 1.02, N142 1.44", "H143": "N141 1.02"}, "hirshfeld_charges_e": {"O105": -0.28, "H111": 0.09, "N141": -0.1, "H143": 0.09}, "gap_eV": {"r²SCAN+rVV10": 4.06, "HSE06-D3(BJ)": 4.95}, "dipole_e_Å": 0.57}, {"state": "the path's start", "is": "a minimum", "energy_eV": -0.45, "lengths_Å": {"Zr112–N141": 4.89, "H143–O104": 3.48, "H108–N133": 1.73, "N141–H143": 1.02, "O104–H108": 1.01, "Zr112–N133": 2.12}}, {"state": "saddle 1", "is": "a saddle", "energy_eV": 0.26, "lengths_Å": {"Zr112–N141": 3.08, "H143–O104": 1.81, "H108–N133": 2.1, "N141–H143": 1.02, "O104–H108": 0.98, "Zr112–N133": 2.12}, "angles_deg": {"H143–N141–Zr112": 103, "N133–Zr112–N141": 71, "N141–H143–O104": 144, "H108–O104–H143": 82, "O104–H108–N133": 146, "Zr112–N133–H108": 94}, "bonded_neighbours_Å": {"O104": "H108 0.98, Si81 1.62", "H108": "O104 0.98", "Zr112": "O98 2.01, N124 2.06, N133 2.12, C115 2.56, C116 2.57, C117 2.57, C114 2.58, C113 2.58", "N133": "C132 1.46, C134 1.46, Zr112 2.12", "N141": "H143 1.02, H144 1.02, N142 1.44", "H143": "N141 1.02"}, "hirshfeld_charges_e": {"O104": -0.27, "H108": 0.12, "N133": -0.25, "N141": -0.15, "H143": 0.08}, "gap_eV": {"r²SCAN+rVV10": 3.27, "HSE06-D3(BJ)": 4.19}, "dipole_e_Å": 0.56}, {"state": "intermediate 1", "is": "a minimum", "energy_eV": -0.46, "lengths_Å": {"Zr112–N141": 2.52, "H143–O104": 2.11, "H108–N133": 1.77, "N141–H143": 1.02, "O104–H108": 1.0, "Zr112–N133": 2.13}}, {"state": "intermediate 2", "is": "a minimum", "energy_eV": -0.46, "lengths_Å": {"Zr112–N141": 2.56, "H143–O104": 2.01, "H108–N133": 1.85, "N141–H143": 1.03, "O104–H108": 0.99, "Zr112–N133": 2.12}}, {"state": "saddle 2", "is": "a saddle", "energy_eV": -0.3, "lengths_Å": {"Zr112–N141": 2.5, "H143–O104": 1.71, "H108–N133": 1.26, "N141–H143": 1.05, "O104–H108": 1.23, "Zr112–N133": 2.25}, "angles_deg": {"H143–N141–Zr112": 105, "N133–Zr112–N141": 77, "N141–H143–O104": 155, "H108–O104–H143": 78, "O104–H108–N133": 174, "Zr112–N133–H108": 99}, "imaginary_wavenumber_per_cm": 577, "bonded_neighbours_Å": {"O104": "H108 1.23, Si81 1.59", "H108": "O104 1.23, N133 1.26", "Zr112": "O98 1.96, N124 2.11, N133 2.25, N141 2.50, C117 2.54, C113 2.55, C116 2.58, C114 2.58, C115 2.60", "N133": "H108 1.26, C132 1.47, C134 1.47, Zr112 2.25", "N141": "H144 1.02, H143 1.05, N142 1.46, Zr112 2.50", "H143": "N141 1.05"}, "hirshfeld_charges_e": {"O104": -0.34, "H108": 0.07, "N133": -0.19, "N141": -0.15, "H143": 0.08}, "gap_eV": {"r²SCAN+rVV10": 2.93, "HSE06-D3(BJ)": 3.89}, "dipole_e_Å": 1.17}, {"state": "intermediate 3", "is": "a minimum", "energy_eV": -0.35, "lengths_Å": {"Zr112–N141": 2.45, "H143–O104": 1.56, "H108–N133": 1.09, "N141–H143": 1.07, "O104–H108": 1.52, "Zr112–N133": 2.35}}, {"state": "intermediate 4", "is": "a minimum", "energy_eV": -0.46, "lengths_Å": {"Zr112–N141": 2.39, "H143–O104": 1.56, "H108–N133": 1.06, "N141–H143": 1.07, "O104–H108": 1.63, "Zr112–N133": 2.41}, "bonded_neighbours_Å": {"O104": "Si81 1.57", "H108": "N133 1.06", "Zr112": "O98 1.95, N124 2.10, N141 2.39, N133 2.41, C113 2.52, C117 2.53, C114 2.56, C116 2.57, C115 2.60", "N133": "H108 1.06, C132 1.47, C134 1.48, Zr112 2.41", "N141": "H144 1.02, H143 1.07, N142 1.45, Zr112 2.39", "H143": "N141 1.07"}, "hirshfeld_charges_e": {"O104": -0.38, "H108": 0.07, "N133": -0.15, "N141": -0.16, "H143": 0.07}, "gap_eV": {"r²SCAN+rVV10": 3.03, "HSE06-D3(BJ)": 3.99}, "dipole_e_Å": 1.28}, {"state": "saddle 3", "is": "a saddle", "energy_eV": -0.38, "lengths_Å": {"Zr112–N141": 2.28, "H143–O104": 1.16, "H108–N133": 1.02, "N141–H143": 1.32, "O104–H108": 1.95, "Zr112–N133": 2.47}, "angles_deg": {"H143–N141–Zr112": 107, "N133–Zr112–N141": 72, "N141–H143–O104": 162, "H108–O104–H143": 67, "O104–H108–N133": 149, "Zr112–N133–H108": 97}, "imaginary_wavenumber_per_cm": 289, "bonded_neighbours_Å": {"O104": "H143 1.16, Si81 1.59", "H108": "N133 1.02", "Zr112": "O98 1.95, N124 2.12, N141 2.28, N133 2.47, C113 2.52, C117 2.53, C114 2.55, C116 2.56, C115 2.59", "N133": "H108 1.02, C132 1.47, C134 1.48, Zr112 2.47", "N141": "H144 1.02, H143 1.32, N142 1.45, Zr112 2.28", "H143": "O104 1.16, N141 1.32"}, "hirshfeld_charges_e": {"O104": -0.34, "H108": 0.08, "N133": -0.13, "N141": -0.22, "H143": 0.07}, "gap_eV": {"r²SCAN+rVV10": 3.11, "HSE06-D3(BJ)": 4.07}, "dipole_e_Å": 1.2}, {"state": "the path's end", "is": "a minimum", "energy_eV": -0.39, "lengths_Å": {"Zr112–N141": 2.24, "H143–O104": 1.06, "H108–N133": 1.02, "N141–H143": 1.51, "O104–H108": 2.1, "Zr112–N133": 2.48}, "bonded_neighbours_Å": {"O104": "H143 1.06, Si81 1.60", "H108": "N133 1.02", "Zr112": "O98 1.96, N124 2.13, N141 2.24, N133 2.48, C117 2.52, C113 2.53, C116 2.56, C114 2.56, C115 2.59", "N133": "H108 1.02, C132 1.47, C134 1.48, Zr112 2.48", "N141": "H144 1.02, N142 1.44, Zr112 2.24", "H143": "O104 1.06"}, "hirshfeld_charges_e": {"O104": -0.32, "H108": 0.09, "N133": -0.13, "N141": -0.24, "H143": 0.07}, "gap_eV": {"r²SCAN+rVV10": 3.14, "HSE06-D3(BJ)": 4.1}, "dipole_e_Å": 1.15}, {"state": "the surface after the step", "is": "a minimum", "lengths_Å": {"Zr112–N141": 2.13, "H143–O104": 0.99, "N141–H143": 1.85}, "stiff_vibrations_per_cm": [1446, 1646, 3240, 3374, 3396, 3491], "bonded_neighbours_Å": {"O104": "H143 0.99, Si81 1.61", "Zr112": "O98 1.99, N124 2.04, N141 2.13, C116 2.51, C117 2.52, C115 2.54, C113 2.55, C114 2.56, C125 2.88", "N141": "H144 1.02, N142 1.44, Zr112 2.13", "H143": "O104 0.99"}, "hirshfeld_charges_e": {"O104": -0.31, "N141": -0.27, "H143": 0.1}, "gap_eV": {"r²SCAN+rVV10": 3.36, "HSE06-D3(BJ)": 4.32}, "band_edges_from_the_vacuum_eV": {"r²SCAN+rVV10": {"highest_filled": -5.2, "lowest_empty": -1.84}, "HSE06-D3(BJ)": {"highest_filled": -5.8, "lowest_empty": -1.48}}, "dipole_e_Å": 0.86}, {"state": "the leaving gas", "is": "a molecule of C₂H₇N", "lengths_Å": {"H108–N133": 1.01}, "bonded_neighbours_Å": {"H108": "N133 1.01", "N133": "H108 1.01, C134 1.45, C132 1.45"}, "bader_charges_e": {"H108": 0.4, "N133": -1.14}, "hirshfeld_charges_e": {"H108": 0.1, "N133": -0.17}, "homo_lumo_gap_eV": {"r²SCAN+rVV10": 5.13, "HSE06-D3(BJ)": 5.61}}]}, "structures": {"about": "Positions in Å of the reacting groups and the atoms that hold them, with the vacuum along +z. The slab is periodic in its plane, so two bonded atoms may be printed a cell apart. The minima and saddles are r²SCAN+rVV10's.", "the path's start": "Si81 5.13 12.26 12.86; O104 5.05 11.58 14.31; H108 4.30 11.61 14.97; Zr112 1.54 10.69 15.90; C132 4.20 11.89 17.44; N133 3.26 11.85 16.33; C134 2.86 13.20 15.94; H135 3.75 12.37 18.33; H136 5.09 12.48 17.16; H137 4.53 10.89 17.70; H138 2.41 13.76 16.78; H139 3.72 13.78 15.56; H140 2.14 13.15 15.12; N141 6.26 9.47 16.20; N142 6.40 8.08 15.87; H143 7.17 9.85 16.45; H144 5.96 9.96 15.36; H145 6.23 7.53 16.71; H146 7.33 7.88 15.51", "saddle 1": "Si81 5.20 12.52 12.88; O104 4.99 12.22 14.45; H108 4.13 12.19 14.92; Zr112 1.80 10.50 16.04; C132 4.36 11.75 17.54; N133 3.15 11.97 16.76; C134 2.74 13.36 16.91; H135 4.21 12.04 18.59; H136 5.20 12.35 17.16; H137 4.66 10.70 17.52; H138 2.65 13.65 17.97; H139 3.48 14.05 16.46; H140 1.77 13.52 16.44; N141 4.67 9.68 15.29; N142 5.60 8.68 15.75; H143 5.15 10.57 15.17; H144 4.38 9.37 14.36; H145 5.50 8.58 16.75; H146 6.56 8.95 15.55", "saddle 2": "Si81 5.16 12.26 12.88; O104 4.95 11.60 14.31; H108 4.24 11.93 15.27; Zr112 1.67 11.18 15.90; C132 4.47 11.65 17.38; N133 3.62 12.22 16.32; C134 3.84 13.68 16.28; H135 4.26 12.12 18.35; H136 5.53 11.82 17.15; H137 4.31 10.58 17.48; H138 3.61 14.15 17.25; H139 4.89 13.88 16.05; H140 3.22 14.14 15.51; N141 3.38 9.55 15.08; N142 4.03 8.44 15.76; H143 4.14 10.13 14.67; H144 2.93 9.14 14.26; H145 3.31 7.88 16.21; H146 4.61 8.83 16.49", "saddle 3": "Si81 5.17 12.29 12.85; O104 5.02 11.65 14.30; H108 4.19 11.82 16.06; Zr112 1.52 11.07 15.74; C132 3.87 12.03 18.05; N133 3.48 12.27 16.65; C134 3.66 13.69 16.28; H135 3.16 12.49 18.73; H136 4.86 12.45 18.26; H137 3.90 10.96 18.25; H138 2.97 14.33 16.82; H139 4.69 14.00 16.48; H140 3.47 13.81 15.21; N141 3.39 9.98 15.04; N142 4.40 9.26 15.80; H143 4.18 10.87 14.47; H144 3.08 9.34 14.31; H145 4.05 9.00 16.71; H146 5.19 9.89 15.92", "the path's end": "Si81 5.19 12.30 12.82; O104 5.07 11.67 14.29; H108 4.16 11.70 16.19; Zr112 1.51 11.05 15.76; C132 3.82 12.01 18.16; N133 3.47 12.21 16.74; C134 3.69 13.61 16.32; H135 3.08 12.48 18.80; H136 4.81 12.44 18.38; H137 3.84 10.94 18.38; H138 3.03 14.29 16.85; H139 4.73 13.90 16.50; H140 3.50 13.71 15.25; N141 3.36 9.98 15.08; N142 4.37 9.26 15.81; H143 4.28 10.98 14.44; H144 3.05 9.36 14.33; H145 4.03 8.95 16.72; H146 5.17 9.87 15.95"}, "notes_on_the_results": {"doubts": ["The path's start lies 0.49 eV above the adsorbed complex. No path up to it was converged, so a higher saddle may lie there. Or a much easier way may start from that complex.", "Another proposed path, which might be lower, came to nothing in DFT. The path has a hump, at which no saddle was found."]}, "run_times": ["search for the lowest product with the learned potential PET-MAD and D3(BJ), 2 runs (146 to 150 atoms): 757 to 1,082 s each on 16 vCPUs (AMD EPYC).", "first guesses at the step's saddles with the learned potential PET-MAD and D3(BJ), 2 runs (146 to 150 atoms): 529 to 723 s each on 16 vCPUs (AMD EPYC, Intel Xeon).", "relaxations with a learned potential, and not DFT, 3 runs (136 to 146 atoms): 38 to 41 s each on one shared H100.", "checks of the proposed structures with the learned potential PET-MAD and D3(BJ), 3 runs (146 to 150 atoms): 63 to 735 s each on 8 vCPUs (AMD EPYC, Intel Xeon).", "search for the step's paths with the learned potential PET-MAD and D3(BJ) (146 atoms): 13,287 s on 16 vCPUs (AMD EPYC).", "searches for saddles and their ends with a learned potential, and not DFT, 3 runs (146 atoms): 41 to 254 s each on one shared H100.", "single points of a molecule or a capped cluster in HSE06-D3(BJ), ωB97M-V, r²SCAN+rVV10, in a triple-zeta basis, in PySCF, 2 runs (6 to 10 atoms): 22 to 40 s each on 8 vCPUs (AMD EPYC)."]}